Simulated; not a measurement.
{"formula": "La8Au2Zn", "space_group": "C2/m", "property": "electric field gradients and quadrupole couplings", "method": {"name": "r²SCAN", "program": "dft", "known_error": "These runs use's own PAW data, which differ from the ground state's."}, "notes": ["The gradients are for atoms at rest. Vzz is the tensor's principal value of largest size. A coupling is the size of eQVzz/h, for the isotope's tabulated quadrupole moment Q (Stone, IAEA, INDC(NDS)-0833, 2021). A site's number counts its element's sites in the structure's order.", "Spin–orbit coupling is left out, which can move the gradients at and beside Au. In our tests it moved some heavy elements' by next to nothing, and Bi's in Bi₂Se₃ by over half."], "caution": "Some of these results are doubtful; see the notes after them.", "values": {"sites": {"La1": {"Vzz_1e21_V_per_m2": -5.88, "asymmetry": 0.54, "isotope": "139La", "quadrupole_coupling_size_MHz": 29.3, "highest_NQR_line_MHz": 6.09}, "La2": {"Vzz_1e21_V_per_m2": -9.26, "asymmetry": 0.07, "isotope": "139La", "quadrupole_coupling_size_MHz": 46.1, "highest_NQR_line_MHz": 9.88}, "La3": {"Vzz_1e21_V_per_m2": 9.83, "asymmetry": 0.79, "isotope": "139La", "quadrupole_coupling_size_MHz": 49.0, "highest_NQR_line_MHz": 9.8}, "La4": {"Vzz_1e21_V_per_m2": -8.63, "asymmetry": 0.49, "isotope": "139La", "quadrupole_coupling_size_MHz": 43.0, "highest_NQR_line_MHz": 8.98}, "Au": {"Vzz_1e21_V_per_m2": 20.9, "asymmetry": 0.41, "Vzz_axis": "at 14° to its shortest bond (to La)", "isotope": "197Au", "quadrupole_coupling_size_MHz": 277, "highest_NQR_line_MHz": 142}, "Zn": {"Vzz_1e21_V_per_m2": -1.66, "asymmetry": 0.09, "isotope": "67Zn", "quadrupole_coupling_size_MHz": 4.91, "highest_NQR_line_MHz": 1.47}}}, "structure": {"cell": {"a": 19.215, "b": 5.275, "c": 7.184, "beta": 109.48}, "sites": [["La", "4i", 0.0868, 0, 0.4719], ["La", "4i", 0.171, 0, 0.0046], ["La", "4i", 0.3024, 0, 0.6587], ["La", "4i", 0.4801, 0, 0.222], ["Au", "4i", 0.3288, 0, 0.2625], ["Zn", "2a", 0, 0, 0]], "relaxed_in": "r²SCAN", "starting_structure": "a calculated one from the Alexandria database"}, "ground_state": {"method": "r²SCAN", "program": "dft", "energy_above_hull_meV_per_atom": null, "magnetic_order": "none"}, "notes_on_the_results": {"notes": ["By Löwdin's projections in the DFT code, Au's d orbitals hold 9.49 electrons, and dxy + dx²−y² − (dxz + dyz)/2 − dz² is +0.02, with z along the axis of Vzz. These counts move charge from anions to cations, so they compare only between sites with like neighbours, and to about 0.03 electron. A positive imbalance makes Vzz more positive, but uneven p orbitals, which aren't counted, often outweigh it.", "The gradient at Au is less sure than the known error says. Those of linear gold(I) were 11 to 38% too small, and those of square-planar gold(III) up to 1.9 mm/s off, most of all where the measured one is near zero.", "At La1, La2, La3, La4 and Zn, a coarser mesh of k-points may change the gradient by up to a quarter, or by 0.04 × 10²¹ V/m² where it is small.", "The remaining notes are on the crystal's structure and ground state.", "We don't give the energy above the hull, which is in doubt."]}, "run_times": {"this_property": ["r²SCAN single point with electric field gradients (11 atoms, 576 k-points): 3.1 min on 4 vCPUs (Intel Xeon).", "r²SCAN single point with electric field gradients on a coarser k-mesh as a check (11 atoms, 288 k-points): 98 s on 4 vCPUs (Intel Xeon).", "r²SCAN single point (11 atoms, 288 k-points): 28 s on 16 vCPUs (AMD EPYC).", "Together these used 26 vCPU-minutes."]}}